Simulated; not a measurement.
{"formula": "In4GaSn4", "space_group": "P2/m", "property": "plasma frequency and Fermi velocity", "method": {"name": "r²SCAN", "program": "The DFT code and BoltzTraP2 26.3.1", "known_error": "In our tests on 28 metals, its plasma frequencies missed the measured ones by 13% in the median and were mostly too high, most of all in the magnets Fe and FeSn, at 1.7 and 2.6 times the measured."}, "notes": ["The sums over the Fermi surface are at 300 K, without spin–orbit coupling. The plasma frequency is Drude's, unscreened. All electrons are taken to have one mean free path λ, which isn't calculated. Correlations that make electrons heavier are left out.", "The remaining notes are on the crystal's structure and ground state.", "r²SCAN puts grey tin, the reference for Sn, about 0.1 eV per atom too far below white tin, the metal (against the real difference in Mehl et al., arXiv:2010.07168). So a metal's formation energy can be about 0.1 eV too high for each Sn atom, as our fit to measured intermetallics also finds, with a wide scatter. That changes its energy above the hull only where elemental Sn is a competing phase."], "caution": "Some of these results are doubtful; see the notes after them.", "structure": {"cell": {"a": 3.215, "b": 8.965, "c": 8.301, "beta": 100.87}, "sites": [["In", "4o", 0.3319, 0.3319, 0.6676], ["Ga", "1a", 0, 0, 0], ["Sn", "2i", 0, 0.328, 0], ["Sn", "2m", 0.3621, 0, 0.6822]], "relaxed_in": "r²SCAN", "starting_structure": "a calculated one from the Alexandria database"}, "values": {"plasma_frequency_eV": 7.4, "rms_fermi_velocity_1e5_m_per_s": 10.3, "resistivity_times_mean_free_path_1e-16_ohm_m2": 10.1, "lowest_plasma_frequency_eV": 7.24, "highest_plasma_frequency_eV": 7.66, "resistivity_times_mean_free_path_along_best_axis_1e-16_ohm_m2": 9.05, "resistivity_times_mean_free_path_along_worst_axis_1e-16_ohm_m2": 10.8}, "ground_state": {"method": "r²SCAN", "program": "dft", "energy_above_hull_meV_per_atom": 83, "magnetic_order": "none"}, "notes_on_the_results": {"notes": ["The plasma frequency is 7.66 eV at 4° from the normal to the bc plane, 7.29 at 4° from c and 7.24 along b, with a root mean square of 7.40. On their own k-mesh, these sums have 0.51 states per eV and atom at the Fermi level.", "The resistivity times λ is 9.05 × 10⁻¹⁶ Ω m² at 2° from a, 10.7 along b and 10.8 at 2° from the normal to the ab plane, with a harmonic mean of 10.1.", "These figures aren't quite converged: between the two densest k-meshes that were used, the lowest, the middle and the highest plasma frequency differ by 0.36, 0.57 and 0.32 eV, and their root mean square by 6%.", "A check of the slopes at some points suggests that the interpolation makes the plasma frequency about 5% too low.", "The remaining notes are on the crystal's structure and ground state.", "The crystal's relaxation began in space group P-1 with 9 atoms in the primitive cell, and ended within 0.03 Å of the higher symmetry of space group P2/m."]}, "run_times": {"this_property": ["r²SCAN single point with band energies, 14 runs (9 atoms, 192 k-points): from 16 s (bands at 320 k-points) to 57 s (bands at 2,031 k-points) on 16 vCPUs (AMD EPYC), summing to 8.5 min.", "BoltzTraP2, band interpolation and Boltzmann transport, 3 runs (9 atoms): from 18 s (10 bands, 170 irreducible k-points) to 23 s (11 bands, 463 irreducible k-points) on 4 vCPUs (Intel Xeon), summing to 61 s.", "BoltzTraP2, band interpolation and Boltzmann transport, 2 runs (9 atoms, 11 bands): 44 s (3,698 irreducible k-points) and 5.2 min (10,154 irreducible k-points) on 32 vCPUs (AMD EPYC).", "Together these used 5.5 vCPU-hours."]}}